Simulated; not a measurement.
{"material": "amorphous SiO₂/largely crystalline HfO₂ with an oxide layer of 75% Dy and 25% Y", "family": "dipole layers between amorphous silica and largely crystalline hafnia", "design": {"dopant": "Y", "codopant": "Dy", "share": 75}, "added_cations_1e14_per_cm2": {"Dy": 5.44, "Y": 1.81}, "method": "Learned potentials made this structure. NEP89 quenched the two films, and PET-MAD relaxed them, and then, with every mass set to 25 u, melted the middle of the stack at 5000 K, held it at 3200 K for 4.5 ps, cooled it to 1400 K in 9 ps and then to 100 K, and relaxed it. r²SCAN in our DFT code at 500 eV (PAW, Γ point, dipole correction) then relaxed it for up to 12 steps, towards 0.12 eV/Å. Atoms tagged 0 stayed where the potentials put them, and those tagged 2 moved as one body. The undoped stacks' and crystalline oxides' values were calculated beforehand in our DFT code, with the same PAW files. A threshold shift is the vacuum step of a blank, which is the same stack with a layer of HfO₂, less this stack's. The learned potential is poor for open 4f shells, so it melted Y in place of Dy, and only the DFT relaxation tells the two apart. There Dy is trivalent, with its 4f electrons held in the core, so their levels are left out of the gap.", "check_against_measurements": "This method missed its check: for six elements, differences between mean shifts were 0.32 V off, where 0.25 was allowed and predicting no change gives 0.44. That supports a large change's direction, and not its size. The other quantities are unchecked. Measured with Dy alone, in other stacks: about −0.25 V from a 1 nm cap, of which an unknown share reached the interface (Van Elshocht et al., Journal of Vacuum Science and Technology B 27, 209, 2009). Measured with Y alone, in other stacks: −0.14 V for 0.1 nm of its oxide, and −0.22 V for 0.7 nm (Zheng et al., IEEE Transactions on Electron Devices, 2022).", "limits": "There is no silicon channel, gate metal or fixed charge, and the layer was put at the interface by hand. The potentials have no explicit long-range electrostatics. PET-MAD's energies favour large dipoles more than r²SCAN's do, so it probably exaggerates differences between layers. The slab's free faces can set its gap. The melt's height is fixed by an assumed volume for each oxide, which the added thickness mostly repeats.", "note": "This is one small glass. Its step scatters from glass to glass by 0.6 to 1.2 V, depending on the layer, so only the mean of many is a prediction. A state's shares are as our DFT code divides it among the atoms, and another division would give other shares.", "caution": "Some of these results are doubtful; see the notes after them.", "zero_of_the_shifts": "The blank only adds HfO₂ to HfO₂, which should shift nothing, yet its vacuum step lies 0.26 ± 0.05 V from that of the stack with no layer, for an unknown cause. So the zero of these shifts is unsure by about that much, and those from the blank were mostly more negative than the measured ones.", "threshold_shift_of_all_cells_V": {"mean": -0.321, "standard_error": 0.068, "cells": 128, "mean_from_the_stack_with_no_layer": -0.056}, "r2SCAN": {"vacuum_step_hafnia_less_silica_eV": -1.188, "slab_gap_eV": 4.33, "highest_filled_state_shares": {"O": 0.94, "Si": 0.0, "Hf": 0.01, "Dy": 0.05, "Y": 0.0}, "lowest_empty_state_shares": {"O": 0.39, "Si": 0.0, "Hf": 0.6, "Dy": 0.0, "Y": 0.0}, "threshold_shift_V": -0.502, "largest_force_left_eV_per_angstrom": 0.085, "dopants": {"Dy": {"effective_coordination_number": 5.56, "oxygen_bond_angstrom": 2.299, "share_of_its_oxygens_on_Si": 0.52, "share_of_its_oxygens_on_Hf": 0.52}, "Y": {"effective_coordination_number": 5.28, "oxygen_bond_angstrom": 2.26, "share_of_its_oxygens_on_Si": 0.18, "share_of_its_oxygens_on_Hf": 0.91}}, "Si_O_Si_bridges": 41, "oxygens_on_one_Si": 14, "O_O_bonds": 0}, "structure_from_the_learned_potentials": {"cell_angstrom": [10.5, 10.5, 29.0], "elements": "O O O O O O O O O Si O O Si Si O Si Si Si O O O O O O O Si O O O O O Si O O O O O O O O O O Si Si Si O Si O O O Si O O O Si Si O O Si Si Si O Si O Si Si O O Si O Si Si O Hf O O O O O O O Hf Hf O O O Hf Hf O Hf O O O Hf Hf O Hf O O O Hf O O O O O O Hf O O O O Hf O O Hf O Hf Hf O O O O Hf O Hf O O O O O Hf O Hf Hf O Hf Hf O Hf O Hf O O O O O Dy Dy O Dy O O O O Y O Y Dy O Dy O Dy O", "tags": "10010001001010111010110111011000110111100011001000000010111011111011000022212112122111212112221111111212121121222111112212211211122222122122212211111111111111111111", "positions_angstrom": [[2.851, 2.779, 9.951], [7.977, 2.748, 6.914], [0.426, 9.484, 7.497], [0.965, 3.188, 11.69], [2.584, 2.646, 5.787], [4.185, 0.449, 6.248], [9.515, 9.741, 5.31], [1.77, 5.275, 10.044], [2.039, 4.202, 7.813], [7.746, 1.691, 8.11], [4.092, 1.149, 18.661], [6.371, 1.012, 7.653], [2.446, 1.242, 9.549], [0.568, 9.525, 5.87], [6.711, 1.852, 12.086], [5.291, 4.939, 9.702], [6.186, 8.124, 14.354], [9.56, 9.828, 8.284], [6.061, 7.507, 12.799], [1.297, 8.131, 5.373], [8.716, 5.933, 10.18], [1.21, 0.89, 10.572], [8.597, 4.931, 5.673], [7.336, 8.063, 10.601], [7.592, 2.349, 9.629], [2.188, 3.913, 10.888], [0.085, 3.268, 6.285], [1.052, 5.79, 13.253], [5.544, 6.022, 10.918], [8.351, 9.051, 7.529], [9.152, 0.88, 8.114], [5.559, 10.349, 6.906], [3.608, 0.179, 9.84], [9.568, 7.822, 12.194], [2.138, 6.81, 7.549], [2.566, 1.191, 12.859], [9.556, 9.288, 9.826], [6.136, 0.034, 10.374], [10.465, 1.155, 13.112], [9.245, 4.48, 8.257], [2.243, 1.184, 7.939], [7.773, 6.522, 7.624], [9.756, 2.039, 14.31], [2.564, 5.157, 13.443], [9.147, 3.828, 6.749], [1.614, 5.299, 5.49], [6.843, 3.0, 10.946], [8.038, 7.598, 5.287], [1.598, 0.23, 5.537], [6.657, 4.666, 8.884], [1.607, 3.85, 6.295], [4.051, 5.562, 8.807], [10.165, 6.702, 6.653], [6.602, 9.758, 5.766], [6.653, 0.241, 11.926], [1.216, 6.734, 6.214], [1.055, 0.289, 18.118], [1.101, 6.238, 16.002], [4.907, 9.762, 9.684], [2.69, 1.112, 6.37], [5.928, 7.585, 11.177], [2.271, 4.035, 14.608], [8.736, 8.772, 11.156], [4.69, 8.402, 10.556], [1.203, 1.539, 12.11], [8.066, 5.465, 8.804], [3.174, 4.464, 12.078], [8.141, 10.069, 11.972], [8.619, 6.443, 6.251], [5.19, 9.317, 8.138], [2.451, 5.576, 8.561], [8.099, 9.102, 5.917], [5.482, 3.859, 21.895], [4.013, 7.359, 23.283], [2.717, 2.112, 23.658], [6.956, 5.671, 19.863], [5.159, 9.109, 23.708], [4.057, 9.403, 19.739], [4.681, 1.714, 15.503], [8.012, 3.86, 21.705], [7.432, 7.259, 17.464], [6.599, 5.609, 22.186], [1.348, 2.112, 22.183], [6.602, 0.035, 17.452], [1.718, 2.204, 20.02], [1.483, 9.049, 20.043], [1.35, 9.111, 22.18], [0.476, 5.628, 18.131], [10.41, 2.109, 23.709], [5.774, 0.248, 19.286], [7.525, 8.874, 14.856], [2.718, 9.114, 23.655], [2.716, 5.615, 23.656], [4.012, 0.359, 23.285], [5.273, 5.535, 18.243], [9.77, 4.085, 19.189], [2.827, 3.992, 19.645], [9.621, 3.558, 13.679], [4.396, 3.689, 18.465], [4.462, 7.379, 17.983], [7.928, 9.118, 16.807], [2.762, 7.361, 21.698], [4.359, 5.252, 16.448], [5.157, 5.608, 23.708], [6.412, 6.57, 14.928], [7.967, 5.612, 23.662], [9.832, 7.031, 18.982], [7.788, 5.488, 15.959], [0.232, 3.862, 21.896], [6.615, 2.022, 20.019], [0.233, 7.361, 21.895], [10.411, 9.111, 23.708], [9.263, 7.36, 23.288], [9.618, 4.738, 16.74], [1.54, 5.567, 19.95], [7.94, 7.508, 19.561], [1.799, 7.473, 18.025], [0.262, 8.907, 18.269], [4.011, 3.858, 23.286], [8.013, 0.361, 21.704], [4.068, 5.718, 19.89], [7.969, 2.112, 23.663], [8.014, 7.36, 21.704], [2.544, 0.356, 19.57], [4.851, 8.654, 15.073], [6.6, 2.111, 22.188], [6.657, 9.001, 20.055], [8.845, 9.297, 18.696], [9.926, 8.825, 16.37], [2.762, 0.361, 21.699], [5.484, 0.361, 21.896], [9.265, 0.359, 23.287], [0.234, 0.361, 21.892], [1.348, 5.612, 22.182], [3.178, 7.575, 19.576], [5.159, 2.11, 23.713], [6.6, 9.11, 22.185], [7.856, 3.612, 19.319], [5.486, 7.36, 21.895], [9.262, 3.86, 23.29], [7.968, 9.113, 23.661], [0.27, 4.598, 15.05], [2.76, 3.861, 21.701], [10.41, 5.611, 23.71], [2.13, 8.811, 14.764], [6.961, 4.404, 17.601], [8.453, 1.352, 14.942], [9.401, 5.414, 12.104], [0.208, 7.91, 14.435], [8.36, 2.206, 17.931], [3.31, 7.244, 15.971], [7.437, 4.243, 11.848], [6.901, 4.038, 14.936], [5.636, 10.142, 13.016], [9.198, 6.016, 14.499], [3.493, 3.297, 16.409], [0.259, 2.454, 15.606], [10.49, 2.328, 17.877], [5.781, 5.129, 13.328], [3.763, 6.102, 13.907], [6.865, 2.098, 16.153], [5.302, 3.527, 10.542], [3.815, 0.01, 14.211], [1.726, 3.9, 17.808]]}, "structure_after_r2SCAN": {"cell_angstrom": [10.5, 10.5, 29.0], "elements": "O O O O O O O O O Si O O Si Si O Si Si Si O O O O O O O Si O O O O O Si O O O O O O O O O O Si Si Si O Si O O O Si O O O Si Si O O Si Si Si O Si O Si Si O O Si O Si Si O Hf O O O O O O O Hf Hf O O O Hf Hf O Hf O O O Hf Hf O Hf O O O Hf O O O O O O Hf O O O O Hf O O Hf O Hf Hf O O O O Hf O Hf O O O O O Hf O Hf Hf O Hf Hf O Hf O Hf O O O O O Dy Dy O Dy O O O O Y O Y Dy O Dy O Dy O", "tags": "10010001001010111010110111011000110111100011001000000010111011111011000022212112122111212112221111111212121121222111112212211211122222122122212211111111111111111111", "positions_angstrom": [[2.806, 2.766, 9.934], [7.977, 2.748, 6.914], [0.426, 9.484, 7.497], [0.857, 3.219, 11.59], [2.584, 2.646, 5.787], [4.185, 0.449, 6.248], [9.515, 9.741, 5.31], [1.743, 5.291, 10.018], [2.039, 4.202, 7.813], [7.746, 1.691, 8.11], [3.838, 1.267, 18.198], [6.371, 1.012, 7.653], [2.383, 1.238, 9.538], [0.568, 9.525, 5.87], [6.655, 1.852, 12.065], [5.278, 4.909, 9.665], [6.009, 8.221, 14.159], [9.56, 9.828, 8.284], [5.933, 7.528, 12.652], [1.297, 8.131, 5.373], [8.686, 6.015, 10.14], [1.087, 0.907, 10.478], [8.597, 4.931, 5.673], [7.258, 8.1, 10.486], [7.575, 2.336, 9.623], [2.124, 3.909, 10.836], [0.085, 3.268, 6.285], [0.932, 5.792, 13.05], [5.514, 6.014, 10.849], [8.351, 9.051, 7.529], [9.152, 0.88, 8.114], [5.559, 10.349, 6.906], [3.51, 0.147, 9.854], [9.472, 7.841, 12.12], [2.138, 6.81, 7.549], [2.443, 1.264, 12.734], [9.546, 9.288, 9.812], [6.038, 0.064, 10.338], [10.329, 1.171, 12.98], [9.245, 4.48, 8.257], [2.243, 1.184, 7.939], [7.773, 6.522, 7.624], [9.626, 2.057, 14.174], [2.443, 5.213, 13.297], [9.147, 3.828, 6.749], [1.614, 5.299, 5.49], [6.797, 2.991, 10.918], [8.038, 7.598, 5.287], [1.598, 0.23, 5.537], [6.657, 4.666, 8.884], [1.607, 3.85, 6.295], [4.051, 5.562, 8.807], [10.165, 6.702, 6.653], [6.602, 9.758, 5.766], [6.576, 0.248, 11.876], [1.216, 6.734, 6.214], [0.864, 0.437, 17.774], [0.886, 6.362, 15.736], [4.825, 9.769, 9.657], [2.69, 1.112, 6.37], [5.858, 7.59, 11.043], [2.147, 4.113, 14.47], [8.654, 8.781, 11.087], [4.594, 8.379, 10.46], [1.069, 1.576, 12.001], [8.066, 5.465, 8.804], [3.13, 4.44, 12.014], [8.058, 10.08, 11.891], [8.619, 6.443, 6.251], [5.19, 9.317, 8.138], [2.451, 5.576, 8.561], [8.099, 9.102, 5.917], [5.236, 4.023, 21.541], [3.767, 7.523, 22.929], [2.471, 2.276, 23.304], [6.725, 5.844, 19.538], [4.913, 9.273, 23.354], [3.845, 9.577, 19.408], [4.573, 1.818, 15.248], [7.766, 4.024, 21.351], [7.3, 7.445, 17.147], [6.353, 5.773, 21.832], [1.102, 2.276, 21.829], [6.417, 0.202, 17.135], [1.481, 2.359, 19.661], [1.274, 9.215, 19.704], [1.103, 9.275, 21.826], [0.265, 5.788, 17.848], [10.164, 2.273, 23.355], [5.539, 0.407, 18.927], [7.391, 8.92, 14.584], [2.472, 9.278, 23.301], [2.47, 5.779, 23.303], [3.766, 0.523, 22.931], [5.068, 5.652, 17.958], [9.551, 4.273, 18.933], [2.603, 4.168, 19.326], [9.471, 3.566, 13.535], [4.22, 3.798, 18.251], [4.299, 7.51, 17.693], [7.788, 9.326, 16.483], [2.516, 7.525, 21.344], [4.152, 5.3, 16.194], [4.911, 5.772, 23.354], [6.202, 6.659, 14.768], [7.721, 5.776, 23.308], [9.635, 7.204, 18.666], [7.639, 5.623, 15.715], [-0.014, 4.025, 21.542], [6.346, 2.175, 19.675], [-0.013, 7.525, 21.541], [10.165, 9.275, 23.354], [9.017, 7.524, 22.934], [9.445, 4.806, 16.501], [1.319, 5.749, 19.637], [7.734, 7.693, 19.212], [1.624, 7.629, 17.704], [0.082, 9.058, 17.942], [3.765, 4.022, 22.932], [7.767, 0.524, 21.35], [3.833, 5.876, 19.577], [7.723, 2.276, 23.309], [7.768, 7.523, 21.35], [2.33, 0.515, 19.211], [4.7, 8.732, 14.928], [6.354, 2.275, 21.834], [6.441, 9.177, 19.691], [8.676, 9.475, 18.384], [9.769, 8.976, 16.058], [2.516, 0.525, 21.345], [5.238, 0.525, 21.542], [9.019, 0.523, 22.933], [-0.012, 0.524, 21.538], [1.102, 5.776, 21.828], [2.984, 7.738, 19.253], [4.913, 2.274, 23.359], [6.354, 9.274, 21.831], [7.65, 3.78, 19.044], [5.24, 7.524, 21.541], [9.016, 4.024, 22.936], [7.722, 9.277, 23.307], [0.138, 4.643, 14.867], [2.514, 4.025, 21.348], [10.164, 5.775, 23.356], [1.998, 8.922, 14.546], [6.776, 4.545, 17.319], [8.342, 1.346, 14.831], [9.321, 5.406, 12.037], [0.075, 7.993, 14.208], [8.179, 2.352, 17.701], [3.128, 7.337, 15.73], [7.368, 4.262, 11.753], [6.785, 4.15, 14.692], [5.543, 10.116, 12.933], [9.056, 6.062, 14.268], [3.343, 3.298, 16.227], [0.146, 2.505, 15.428], [10.302, 2.482, 17.67], [5.597, 5.211, 13.17], [3.586, 6.236, 13.71], [6.718, 2.256, 15.912], [5.253, 3.497, 10.489], [3.678, 0.079, 14.072], [1.525, 4.072, 17.512]]}, "notes_on_the_results": {"known_limit": "Where our DFT code holds a lanthanide's 4f shell in the core, it uses pslibrary's PAW files with an added f projector. That projector was set by agreement with VASP, so a repeat in VASP isn't wholly independent. "}, "run_times": ["melt and quench of 2 cells with the learned potential PET-MAD, 64 runs (164 atoms): 2,912 to 4,964 s each on 4 vCPUs (AMD EPYC, Intel Xeon).", "r²SCAN relaxation in our DFT code, 128 runs (164 atoms): 131 to 1,145 s each on 16 vCPUs (AMD EPYC, Intel Xeon).", "HSE06 single point in our DFT code, 4 runs (164 atoms): 548 to 1,209 s each on 16 vCPUs (AMD EPYC, Intel Xeon)."]}